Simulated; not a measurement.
{"formula": "Na2MnCr2O6", "space_group": "C2/m", "property": "electric field gradients and quadrupole couplings", "method": {"name": "r²SCAN+U (U = 1.7 eV on Mn and 1 eV on Cr)", "program": "dft", "known_error": "In our tests on 74 crystals, none a known magnet or with a U, 83 quadrupole couplings lay typically 10% from the measured ones, but small ones can be far off, and in four salts with nearly degenerate d orbitals Fe's Mössbauer splittings were mostly 1.6 to 3 times too large."}, "notes": ["The gradients are for atoms at rest. Vzz is the tensor's principal value of largest size. A coupling is the size of eQVzz/h, for the isotope's tabulated quadrupole moment Q (Stone, IAEA, INDC(NDS)-0833, 2021). A site's number counts its element's sites in the structure's order.", "The remaining notes are on the crystal's structure and ground state.", "In our tests on oxides, the gap in r²SCAN with a U missed measured ones by 0.5 eV on average, and was about as often too wide as too narrow.", "r²SCAN+U can choose the wrong magnetic order, or give one to a crystal that really has none."], "caution": "Some of these results are doubtful; see the notes after them.", "values": {"sites": {"Na": {"Vzz_1e21_V_per_m2": -1.24, "asymmetry": 0.03, "isotope": "23Na", "quadrupole_coupling_size_MHz": 3.11, "highest_NQR_line_MHz": 1.56}, "Mn": {"Vzz_1e21_V_per_m2": -1.63, "asymmetry": 0.83, "isotope": "55Mn", "quadrupole_coupling_size_MHz": 13.0, "highest_NQR_line_MHz": 3.54}, "Cr": {"Vzz_1e21_V_per_m2": 1.2, "asymmetry": 0.11, "isotope": "53Cr", "quadrupole_coupling_size_MHz": 4.35, "highest_NQR_line_MHz": 2.18}, "O1": {"Vzz_1e21_V_per_m2": 3.52, "asymmetry": 0.38, "isotope": "17O", "quadrupole_coupling_size_MHz": 2.18, "highest_NQR_line_MHz": 0.636}, "O2": {"Vzz_1e21_V_per_m2": 3.88, "asymmetry": 0.61, "isotope": "17O", "quadrupole_coupling_size_MHz": 2.4, "highest_NQR_line_MHz": 0.678}}}, "structure": {"cell": {"a": 5.064, "b": 8.713, "c": 5.681, "beta": 107.28}, "sites": [["Na", "4g", 0, 0.1682, 0], ["Mn", "2c", 0, 0, 0.5], ["Cr", "4h", 0, 0.3351, 0.5], ["O", "4i", 0.2542, 0, 0.3103], ["O", "8j", 0.2225, 0.1631, 0.6884]], "relaxed_in": "r²SCAN+U (U = 1.7 eV on Mn and 1 eV on Cr)", "starting_structure": "a calculated one from the Alexandria database"}, "ground_state": {"method": "r²SCAN+U", "program": "dft", "energy_above_hull_meV_per_atom": 0, "magnetic_order": "ferrimagnetic", "kind_of_order_is_decided_in_this_method": false}, "notes_on_the_results": {"notes": ["Among the atoms of Na, Vzz lies along 2 different directions.", "The gradients are those of the magnetic state, whose order, uneven filling of the orbitals or slight distortion can give a site a gradient or an asymmetry that the structure's symmetry forbids. Where it makes a site's atoms differ, the largest is given. Vzz runs from +1.03 to +1.20 at Cr. An NQR line leaves out the hyperfine field of that order, which would split it.", "Where the asymmetry is near 1, Vzz's sign and axis say little.", "The remaining notes are on the crystal's structure and ground state.", "The magnetic order is undecided, since the lowest states are too close to rank with confidence.", "The gap depends on the order: in r²SCAN+U and on the same k-points, another state, with opposed spins and no net moment, has a gap that is 0.11 eV wider.", "A non-collinear magnetic order, of which none was calculated, is likely to be lower."]}, "run_times": {"this_property": ["r²SCAN+U single point with electric field gradients (11 atoms, 384 k-points, spin-polarised): 37 s on 16 vCPUs (Intel Xeon)."]}}